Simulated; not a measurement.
{"formula": "KLaSiS4", "space_group": "P2_1/m", "property": "point defect", "of": {"defect": "S vacancy", "site": ["S", "4f", 0.5002, 0.0024, 0.2317]}, "method": {"name": "DD-RSH-CAM supercell at one k-point, with the atoms held where r²SCAN+rVV10 left them after a search in PBEsol, and corrected for its size", "program": "VASP 6.6.1, with our DFT code for the band gap and the permittivities, and pydefect 0.10.1 for the correction", "known_error": "Seven anion vacancies' levels were 0.2 eV from measured ones on average."}, "notes": ["Only the nearest neighbours are listed, so longer bonds may be left out.", "The remaining notes are on the crystal's structure and ground state.", "The gap in r²SCAN+rVV10 is typically 20 to 30% too narrow, by our tests."], "caution": "Some of these results are doubtful; see the notes after them.", "values": {"host_band_gap_eV": 4.31, "stable_charges": [2, 0], "further_charges_may_be_stable": true, "transition_levels": [{"charges": "+2/0", "above_valence_band_eV": 2.31, "below_conduction_band_eV": 2.01}]}, "structure": {"cell": {"a": 6.564, "b": 6.571, "c": 8.604, "beta": 107.51}, "sites": [["K", "2e", 0.2218, 0.25, 0.4326], ["La", "2e", 0.267, 0.25, 0.9476], ["Si", "2e", 0.7103, 0.25, 0.8092], ["S", "2e", 0.8898, 0.25, 0.0619], ["S", "2e", 0.906, 0.25, 0.6564], ["S", "4f", 0.5002, 0.0024, 0.2317]], "relaxed_in": "r²SCAN+rVV10", "starting_structure": "a calculated one from the Materials Project"}, "ground_state": {"method": "r²SCAN+rVV10", "program": "our DFT code", "energy_above_hull_meV_per_atom": 0, "magnetic_order": "none"}, "notes_on_the_results": {"notes": ["The perfect crystal gains by a distortion that a defect or a carrier set off in another calculation, so it is probably unstable at 0 K, and these numbers are for the undistorted form.", "Charges from +2 to 0 were calculated, in a supercell of 56 atoms whose images lie 11.2 Å apart. There, at one mean-value k-point, away from Γ, VASP relaxed eight defect structures with PBEsol, and then, with r²SCAN+rVV10, the best at each charge that the defect held. A relaxation stops, often at its first step in the second functional, once it is predicted to gain under 4 meV more in the first or 8 meV in the second, and that gain is counted. One that runs out of steps may have up to 50 meV left. The size correction (after Kumagai and Oba) uses a static permittivity taken as 7 to 92 by axis. In our DFT code's perturbation theory with r²SCAN a polar vibration is imaginary, at 36i cm⁻¹, so the crystal has no static permittivity of its own, and that vibration is taken as real and very soft. Of three sites it is on the one that is lowest at a charge of +2, by 0.75 and 0.78 eV in PBEsol. Its other charges were started only there, and on another site its levels may differ.", "VASP then ran DD-RSH-CAM on three of the defect's structures and on the perfect cell, with the atoms held. Those are the states that were stable in r²SCAN or might become so, and the hybrid hasn't tested any other charge. The valence-band top is the perfect cell's highest level, moved by r²SCAN's step from its k-point to the true top, and the gap of 4.3 eV is DD-RSH-CAM's by our DFT code. DD-RSH-CAM's share of exact exchange falls from 100% at short range to 23% at long range, which is the inverse of the crystal's electronic permittivity, and is half way between at 0.4 Å.", "As the Fermi level rises through the gap, the defect's charge goes from +2 to 0. (+2/0) lies 2.31 eV above the valence-band top and 2.01 eV below the conduction-band bottom. It takes more than one electron at once (negative U), and there the charge +1 lies 0.29 eV higher. No negative state was found to be stable in the gap.", "Counting from the valence-band top, the study from r²SCAN+rVV10's energies, in HSE06's gap of 3.5 eV, has (+2/0) at 1.66 eV. That puts (+2/0) 1.88 eV below HSE06's conduction-band bottom.", "At a charge of +2, one Si atom nearby moves 1.0 Å away from the site, and then has 4 S at 2.07 to 2.34 Å. At a charge of 0, its nearest Si (at first 2.12 Å away) moves about 0.4 Å inwards.", "Much of the conduction-band bottom lies on La, whose 4f levels r²SCAN+rVV10 misplaces, so the defect's levels are less sure than usual. No run was made at a negative charge, since the search stops where PBEsol shows no level of the defect's own for more electrons, so such a state isn't ruled out."]}, "run_times": {"this_property": ["Our DFT code, r²SCAN DFPT permittivity and Born charges with their ground state (14 atoms, 24 k-points, further k-points of its own for the field's response): 20 s on 16 vCPUs (AMD EPYC).", "Our DFT code, RPA@r²SCAN dielectric matrix at one q-point with its ground state (14 atoms, 2 k-points, 1,477 empty bands, 150 eV screening cutoff): 46 s on 16 vCPUs (Intel Xeon).", "Our DFT code, DD-RSH-CAM single point (14 atoms, 24 k-points): 3.0 min on 16 vCPUs (Intel Xeon).", "Our DFT code, DD-RSH-CAM's screened stand-in single point with band energies (14 atoms, 24 k-points, bands at 1 k-point): 1.9 min on 16 vCPUs (Intel Xeon).", "Our DFT code, r²SCAN single point (14 atoms, 24 k-points): 7 s on 4 vCPUs (AMD EPYC).", "Our DFT code, r²SCAN single point (14 atoms, 120 k-points): 8 s on 16 vCPUs (AMD EPYC).", "Our DFT code, r²SCAN single point with band energies (14 atoms, 24 k-points, bands at 76 k-points): 9 s on 16 vCPUs (AMD EPYC).", "Our DFT code, r²SCAN single point with band energies (14 atoms, 24 k-points, bands at 21 k-points): 11 s on 4 vCPUs (AMD EPYC).", "Our DFT code, HSE06 single point with band energies (14 atoms, 18 k-points, bands at 2 k-points): 61 s on 16 vCPUs (Intel Xeon).", "Our DFT code, r²SCAN single point with band energies (14 atoms, 60 k-points, bands at 4 k-points): 19 s on 4 vCPUs (Intel Xeon).", "Our DFT code, r²SCAN DFPT Γ-point phonons, permittivity and Born charges with their ground state (14 atoms, 24 k-points, further k-points of its own for the field's response): 27 s on 16 vCPUs (Intel Xeon).", "Our DFT code, r²SCAN DFPT Γ-point phonons with their ground state (14 atoms, 96 k-points): 46 s on 16 vCPUs (Intel Xeon).", "pydefect, finite-size charge corrections, 10 runs: 2 to 4 s each on 4 vCPUs, summing to 32 s.", "Its runs, timed or not, include those on the perfect crystal, and the semilocal search for the defect's structures."]}}